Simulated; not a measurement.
{"formula": "ZnVAs2O7", "space_group": "P2_1/c", "property": "electric field gradients and quadrupole couplings", "method": {"name": "r²SCAN+U (U = 1 eV on V)", "program": "dft", "known_error": "In our tests on 74 crystals, none a known magnet or with a U, 83 quadrupole couplings lay typically 10% from the measured ones, but small ones can be far off, and in four salts with nearly degenerate d orbitals Fe's Mössbauer splittings were mostly 1.6 to 3 times too large."}, "notes": ["The gradients are for atoms at rest. Vzz is the tensor's principal value of largest size. A coupling is the size of eQVzz/h, for the isotope's tabulated quadrupole moment Q (Stone, IAEA, INDC(NDS)-0833, 2021). A site's number counts its element's sites in the structure's order.", "The gradients are those of the magnetic state, whose order, uneven filling of the orbitals or slight distortion can give a site a gradient or an asymmetry that the structure's symmetry forbids. Where it makes a site's atoms differ, the largest is given. An NQR line leaves out the hyperfine field of that order, which would split it.", "The remaining notes are on the crystal's structure and ground state.", "r²SCAN+U can choose the wrong magnetic order, or give one to a crystal that really has none.", "A U can give moments to a compound with one d electron that really has none, as it does the metal SrVO₃, and VO₂, whose ions really pair."], "caution": "Some of these results are doubtful; see the notes after them.", "structure": {"cell": {"a": 7.893, "b": 7.854, "c": 10.849, "beta": 122.56}, "sites": [["Zn", "4e", 0.2397, 0.0502, 0.1026], ["V", "4e", 0.3048, 0.0617, 0.7106], ["As", "4e", 0.0373, 0.7079, 0.7331], ["As", "4e", 0.449, 0.6945, 0.03], ["O", "4e", 0.0328, 0.5496, 0.6262], ["O", "4e", 0.1429, 0.6175, 0.2134], ["O", "4e", 0.1962, 0.2202, 0.8023], ["O", "4e", 0.1738, 0.6622, 0.9179], ["O", "4e", 0.2418, 0.2011, 0.5795], ["O", "4e", 0.4455, 0.6, 0.6066], ["O", "4e", 0.4838, 0.5776, 0.18]], "relaxed_in": "r²SCAN+U (U = 1 eV on V)", "starting_structure": "a calculated one from the Materials Project"}, "values": {"sites": {"Zn": {"Vzz_1e21_V_per_m2": 5.32, "asymmetry": 0.15, "isotope": "67Zn", "quadrupole_coupling_size_MHz": 15.7, "highest_NQR_line_MHz": 4.68}, "V": {"Vzz_1e21_V_per_m2": 3.43, "asymmetry": 0.78, "isotope": "51V", "quadrupole_coupling_size_MHz": 4.31, "highest_NQR_line_MHz": 0.864}, "As1": {"Vzz_1e21_V_per_m2": 7.1, "asymmetry": 0.57, "Vzz_axis": "at 75° to its shortest bond (to O)", "isotope": "75As", "quadrupole_coupling_size_MHz": 53.4, "highest_NQR_line_MHz": 28.1}, "As2": {"Vzz_1e21_V_per_m2": -27.9, "asymmetry": 0.3, "Vzz_axis": "at 45° to its shortest bond (to O)", "isotope": "75As", "quadrupole_coupling_size_MHz": 210, "highest_NQR_line_MHz": 106}, "O1": {"Vzz_1e21_V_per_m2": 13.0, "asymmetry": 0.55, "isotope": "17O", "quadrupole_coupling_size_MHz": 8.05, "highest_NQR_line_MHz": 2.29}, "O2": {"Vzz_1e21_V_per_m2": 14.6, "asymmetry": 0.15, "isotope": "17O", "quadrupole_coupling_size_MHz": 9.02, "highest_NQR_line_MHz": 2.69}, "O3": {"Vzz_1e21_V_per_m2": 14.3, "asymmetry": 0.37, "isotope": "17O", "quadrupole_coupling_size_MHz": 8.87, "highest_NQR_line_MHz": 2.59}, "O4": {"Vzz_1e21_V_per_m2": 12.8, "asymmetry": 0.6, "isotope": "17O", "quadrupole_coupling_size_MHz": 7.94, "highest_NQR_line_MHz": 2.24}, "O5": {"Vzz_1e21_V_per_m2": 2.95, "asymmetry": 0.32, "isotope": "17O", "quadrupole_coupling_size_MHz": 1.83, "highest_NQR_line_MHz": 0.538}, "O6": {"Vzz_1e21_V_per_m2": -8.32, "asymmetry": 0.98, "isotope": "17O", "quadrupole_coupling_size_MHz": 5.15, "highest_NQR_line_MHz": 1.37}, "O7": {"Vzz_1e21_V_per_m2": 10.0, "asymmetry": 0.56, "isotope": "17O", "quadrupole_coupling_size_MHz": 6.21, "highest_NQR_line_MHz": 1.77}}}, "ground_state": {"method": "r²SCAN+U", "program": "dft", "energy_above_hull_meV_per_atom": 60, "magnetic_order": "ferromagnetic", "kind_of_order_is_decided_in_this_method": false}, "notes_on_the_results": {"notes": ["By Löwdin's projections, As1's p orbital along the axis of Vzz holds 0.65 electrons, and the two across it 0.66 each on average; As2's p orbital along the axis of Vzz holds 0.93 electrons, and the two across it 0.57 each on average. These counts move charge from anions to cations, so they compare only between sites with like neighbours, and to about 0.03 electron. In our tests such counts followed large changes of a gradient, but not always those of about 10%.", "Where the asymmetry is near 1, Vzz's sign and axis say little.", "The remaining notes are on the crystal's structure and ground state.", "The magnetic order is undecided, since the lowest states are too close to rank with confidence.", "The electrons with a U may settle in several states, and this is the lowest that a search found in this cell."]}, "run_times": {"this_property": ["r²SCAN+U single point with electric field gradients (44 atoms, 72 k-points, spin-polarised): 2.3 min on 16 vCPUs (Intel Xeon).", "r²SCAN+U single point (44 atoms, 72 k-points, spin-polarised): 66 s on 16 vCPUs (AMD EPYC).", "Together these used 55 vCPU-minutes."]}}